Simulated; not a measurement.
{"formula": "ScZrCoNi", "space_group": "F-43m", "property": "Bader charges", "method": {"name": "r²SCAN, with Bader's analysis of the density", "program": "our DFT code", "known_error": "In our tests on over 100 crystals, our DFT code's and VASP's mean charges of an element differed by 0.01 e in the median, and by about 0.3 e at most, in perchlorates, where our DFT code's match a calculation with all the electrons."}, "notes": ["A Bader charge is not an oxidation state: in a salt it's usually smaller, and in an alloy it also counts how the atoms share the space.", "Our own script averages the atoms' charges, and gives any maximum of the density on a bond between two like atoms of a non-metal or metalloid to those atoms.", "Electrons between the atoms, as in an electride, count as an atom's unless the density has a maximum there.", "The remaining notes are on the crystal's structure and ground state.", "r²SCAN puts the magnetic metals Cr, Fe and Co too low in energy beside many of their compounds, so one that has been made can seem unstable, most of all where that element is among its competing phases.", "r²SCAN can give a metal moments that are too large, or that the real one lacks, and can choose the wrong order."], "caution": "The crystal's structure or ground state is in some doubt; see the notes after the results.", "values": {"mean_charges_e": {"Sc": 1.5, "Zr": 1.34, "Co": -1.35, "Ni": -1.49}, "mean_basin_volumes_Å3": {"Sc": 10.6, "Zr": 14.8, "Co": 19.4, "Ni": 19.6}}, "structure": {"cell": {"a": 6.364}, "sites": [["Sc", "4a", 0, 0, 0], ["Zr", "4b", 0.5, 0.5, 0.5], ["Co", "4c", 0.25, 0.25, 0.25], ["Ni", "4d", 0.75, 0.75, 0.75]], "relaxed_in": "r²SCAN", "starting_structure": "a calculated one from the Alexandria database"}, "ground_state": {"method": "r²SCAN", "program": "our DFT code", "energy_above_hull_meV_per_atom": 59, "magnetic_order": "antiferromagnetic", "kind_of_order_is_decided_in_this_method": false}, "notes_on_the_results": {"notes": ["The remaining notes are on the crystal's structure and ground state.", "The magnetic order is undecided, since the lowest states are too close to rank with confidence.", "In its magnetic order, a distortion strains the crystal by up to 1.5%, which is averaged out in the structure that is given."]}, "run_times": {"this_property": ["Our DFT code, r²SCAN single point with Bader charges (16 atoms, 864 k-points, spin-polarised): 2.0 min on 16 vCPUs (AMD EPYC)."]}}